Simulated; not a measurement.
{"film": "Ir", "face": "Ir(211)", "precursor": "Ir(EtCp)(chd)", "co_reactants": ["O2", "H2"], "abbreviations": {"EtCpH": "1-ethylcyclopentadiene, C7H10", "EtCp": "ethylcyclopentadienyl, C7H9", "chd": "1,3-cyclohexadiene, C6H8", "C6H6": "benzene, C6H6"}, "about": "A calculated cycle of thermal atomic layer deposition (ALD), in growth on one face of the film itself, so it says nothing of nucleation on another material. Its values are calculated, and use a measurement only where they say so. The precursor and the process may never have been tried, and volatility wasn't calculated. * marks an adsorbed species, (g) a gas and (s) a solid. Formulas show which atoms are joined, and no multiple bonds.", "caveat": "In rev-vdW-DF2's tests of this slab with Cl, CO and an adatom, a finer k-mesh than the energies' moved an energy of adsorption by up to 0.008 eV (0.4%), a wider cell (where the site was the same) by 0.009 eV (0.5%), and more held layers by 0.02 eV (1.2%), where the percentages are of those energies' mean size.", "series": ["Thermal ALD on Ir(211) with O2 and then H2, in which the metal's precursor changes", "Thermal ALD on Ir(211) from Ir(EtCp)(chd), in which the co-reactant changes", "Thermal ALD from Ir(EtCp)(chd) and O2 and then H2, in which the film or its face changes"], "conditions": "Ir(EtCp)(chd) at 10 Pa for 2 s, then O2 at 100 Pa for 10 s, then H2 at 100 Pa for 10 s, each followed by 5 s in vacuum.", "method": {"slab": "The slab was cut from the crystal at rev-vdW-DF2's lattice (a = 3.859 Å), and is 8.5 Å thick, with its lowest 50% of atoms held. It has (111) terraces three atoms wide, between (100) steps.", "dft": "Plane-wave PAW DFT in our DFT code. Each adsorbed fragment and each step was calculated alone on a slab about 11 to 14 Å wide. Learned potentials proposed poses and paths, and rev-vdW-DF2 gave the structures and the adsorbates' harmonic vibrations. r²SCAN+rVV10, optB88-vdW and RPBE are single points on those. optB88-vdW is close kin to rev-vdW-DF2, so their agreement shows little. RPBE has no dispersion, and can leave a molecule unbound on those structures, which acts as a false barrier to its landing, so its kinetics means little for bulky precursors.", "network": "The steps were listed by rule: the loss of each ligand, the scissions of small fragments, chosen transfers of H and of ligands, and the ways to volatile products. A step outside that list may be faster. A metal complex or silane that any of our cycles doses is taken only in the pose in which it lands, even where a step makes it on the face. Some have a form that is lower by 0.2 to about 2 eV, so such a step can be far too slow. A larger ligand breaks down only by the one or two routes that a rough search with the learned potential PET-MAD found easiest, and takes H in one order. That choice matters: for one Ru precursor, adding other cycles' carbon fragments cut the growth 7 to 600 times, and the precursor's own deposition thousands of times.", "rates": "Harmonic transition-state theory, on the adsorbates' own modes less a saddle's lowest, with those under 50 cm⁻¹ raised to that, and ideal gases with their full entropy. There's no tunnelling, and equivalent paths count once. Diffusion and a molecule's landing in its adsorbed state are assumed to have no barrier. An atom joins or leaves a solid, with no barrier, as a bare adatom. On a flat face a lone one usually lies well above the solid, so the last ligand may leave more easily at a real step or island. A metal atom can also do so with one of the face's O, as at a kink, and in a further run with one halogen. Either can give etching, which may or may not be real. Where DFT's layers of a compound film's own elements, or of Al or Zn, gather into islands, atoms also pass straight between those and the solids, which can speed etching as well as growth, though a step's values are a lone adatom's. Other atoms first have to leave theirs.", "simulation": "Our own mean-field rate equations, with 15 sites a nm² and nothing fitted to measurements, ran from the clean face for up to 100 cycles. Residues can go on building up for thousands, so even a growth that isn't marked as still changing may later fall, or stop. By-products never return, one with a metal, Si or B but no C or H leaves no faster than its vapour pressure in that functional allows (where it isn't also a reactant, and the calculated solids and 100 Pa of O2 can make it up; RPBE's is often many powers of ten above the others', and can give false etching), and the face keeps its structure. In a cycle, residues stay on top and block the face, and a solid that their chemical potentials favour is only noted. The precursor was also run by itself, on the steps that all its cycles on this face share, and once more with its metal's carbides, nitrides, oxides and phosphides free to grow and one atomic layer of the film within reach. Any carbon of its own can also become graphite, with no barrier, in a third such run, and in no other. In those three its own O, and its N except on a nitride, are crowded as its other fragments are. No other solid has a surface of its own, so the model can miss the growth of an oxide that ends a real window. The cycles ended sooner only where they repeated exactly, or were very slow to integrate. Any others are marked as still changing if their deposit varied by over 5% plus 0.005 atoms a nm² in the last 30, unless they swing. A swing's mean can depend on the time steps. Bare foreign adatoms that are under 1e-20 a site name no solid, unless the face also holds islands of them, or bare carbon chains.", "crowding": "A fragment's binding weakens as in DFT's layers of it, or of one with the same two or more atoms other than H, and steeply beyond the densest, which a small cell can make too sharp for a large ligand. Any other, and NH3, is raised by the layer's spreading pressure times its van der Waals footprint, and if it's volatile by at most its binding. Any attraction in DFT's layers is left out, unless single atoms gather into islands. A gas with a calculated vapour pressure counts as volatile above 1e-4 Pa, a sharp switch that can itself start or stop the growth. Only this cycle's own layers lend their curves, so another cycle on this face may crowd the same fragment differently. A molecule that may lie on top of the layer takes almost no room, so one that evaporates slowly can pile up past a layer. A metal complex's saddle is raised as its reactants are, and any other by the mean of its two sides. There are no hydrogen bonds between unlike species, so NH3 and H2O are hindered too much. In 5678 of our rev-vdW-DF2 calculations of a fragment or a saddle in a layer of another, made after this rule was chosen, the mean rise was 0.52 eV, and 0.80 eV by this rule, whose mean error was 0.50 eV (77% of the rises' mean size). 40% of those layers were of O, CO, Cl or F, and 75% on pure metals. A full layer can jam, since a step's products need their whole size in it, which can give a false lack of growth. Growth can be very sensitive to those sizes: making one residue 7% smaller cut one cycle's a hundredfold, and giving fragments that differ only in H their own sizes, in place of one, moved some onsets by over 200 K, in several functionals alike. The model also assumes that H crowds only H, that bare metal atoms crowd only each other, that a co-reactant's own O, N, halogen, Si, B, Al or Zn species crowd only each other (but for O beside a halide or oxide precursor), and that all the rest crowd each other. In DFT's layers those groups do crowd each other. The assumption stands in for a real layer's defects and for reactions on top of it, so the groups' amounts can add up to more than a real face holds. One further run has a single group. Where a layer was calculated in two cells, and its lone fragment binds more strongly in the wider one than in the narrower, that gain is left out, as is any smaller repulsion."}, "checks_against_measurements": ["This model missed our pass mark against published processes (70% of each outcome right, and temperatures within 50 K, better than guessing their median and 75% in order). So did an earlier version, whose cases guided its changes. It ran at its own doses, on flat faces, and is fitted to no case, but wasn't built blind to any. Growth counted, self-limited or not, at any temperature that the paper tried, unless one foreign solid stayed favoured. The figures are rev-vdW-DF2's. Its new cases are too few for a pass. Of 6 processes that grew the metal, it grew it in 3, but all of those are just old cases with one more dose. In 6 that grew an oxide or a nitride, it grew no metal, but nothing else either. For 7 precursors, its temperatures of decomposition were a mean 219 K from the published ones (42% of the absolute temperature; +162 K with its sign), or 120 K (23%; +40 K) if their carbon can become graphite, against 85 K for guessing their median. Many of the published ones are only upper bounds, and one is disputed. On the old cases, which are no test of the changes, it grew the metal in 19 of the 24 that did (RPBE in 4, and rev-vdW-DF2 in 2 if every adsorbate crowds every other), and wrongly in 3 of the 11 that didn't. It was off by 78 K (16%; +58 K) in 18 lowest reported temperatures of growth, against 47 K for guessing, and by 267 K (50%; +255 K) in 8 of decomposition, or 126 K (24%; +37 K) with graphite, against 86 K. Temperatures outside 50 to 650 °C count as those ends, and without graphite 9 of the 15 precursors didn't decompose below 650 °C. Most of the processes that grew the metal burn the ligands of Ru, Rh or Ir, and none confirms the model's growth from a chloride, or of a silicide or an aluminide.", "Against the tabulated enthalpies of 26 whole reactions of 12 precursors (halides, carbonyls and RuO₄), for each molecule of precursor, the mean absolute error was 1.57 eV (47% of the mean size) in rev-vdW-DF2, 1.59 (47%) in r²SCAN+rVV10, 1.94 (57%) in optB88-vdW and 1.76 (52%) in RPBE. Every one was too far uphill in every method, so the methods' spread doesn't show this error. VASP repeated three of them in all but RPBE, and was a further 0.05 to 0.36 eV uphill (2% to 13% of the error). In rev-vdW-DF2, 93 differences between them of over 0.3 eV (5.1 on average) were 15% off, and 95% had the right sign. So rev-vdW-DF2 missed our pass mark (0.5 eV and 15%). For 3 that burn two precursors' ligands, the mean absolute error was 5.53 eV (8.9% of the mean size) in rev-vdW-DF2, 4.46 (7.1%) in r²SCAN+rVV10, 5.67 (9.1%) in optB88-vdW and 4.88 (7.8%) in RPBE. So rev-vdW-DF2 missed our pass mark (the same).", "Against 15 barriers of small molecules on Ru, Rh, Ir and NiAl, derived from measurements (three are those of functionals that match molecular beams, one of them RPBE), the mean absolute error was 0.41 eV (46% of the mean size) in rev-vdW-DF2, 0.50 (55%) in r²SCAN+rVV10, 0.35 (39%) in optB88-vdW and 0.16 (18%) in RPBE. On average rev-vdW-DF2 put the 7 from the gas 0.56 eV (77%) too low, the 5 splittings on the surface 0.29 eV (31%) too low and the 3 recombinations 0.28 eV (22%) too high. In rev-vdW-DF2, 29 differences between them of over 0.2 eV (0.87 on average) were 58% off, and 86% had the right sign. So rev-vdW-DF2 missed our pass mark (0.2 eV and 25%, with differences under 50% off and 85% right in sign). RPBE met it. Trends between faces are barely tested. No measured case had a halogen, a precursor or a large ligand, or was on Mo or a silicide.", "Against 9 binding energies of H, O and small molecules on Ru, Rh and Ir, derived from measurements, the mean absolute error was 0.33 eV (29% of the mean size) in rev-vdW-DF2, 0.49 (43%) in r²SCAN+rVV10, 0.33 (29%) in optB88-vdW and 0.29 (25%) in RPBE. In rev-vdW-DF2, all of them were too strong. RPBE's error is mostly that of NH₃ and two alkanes, which it binds too weakly or not at all. In rev-vdW-DF2, 7 differences between them of over 0.2 eV (0.61 on average) were 25% off, and 100% had the right sign. So rev-vdW-DF2 missed our pass mark (0.2 eV and 25%, with differences under 50% off and 85% right in sign). Trends between faces are barely tested. No measured case had a halogen, a precursor or a large ligand, or was on Mo or a compound."], "this_network": {"fragments": 121, "steps": {"with a saddle": 203, "with no saddle on their lowest proposed path": 4, "with an estimated top": 3}, "layers": 12}, "how_steps_are_given": "Each functional's list is the reaction energy and the barrier (electronic, in eV), and log10 of the rate constant per second at 200, 300 and 400 °C. All are for the bare face, and count from reactants that lie apart, so crowding changes them. A rate is the constant times each reactant's coverage, and a landing's is for one site at its dose's pressure. The bonds and the prefactor are rev-vdW-DF2's, and the prefactor goes with the electronic barrier at 300 °C. The lists of fastest steps rank only scissions, chosen transfers and desorption, and not additions or most other reverse steps, which may be faster.", "cycle": {"simulation": "rev-vdW-DF2's at 275 °C", "outcome": "self-limited growth", "its last cycle's balance for each Ir atom, to two figures, without traces but with side reactions, which an endless supply of gas can make huge": "Ir(EtCp)(chd)(g) + 17 H2(g) + 9.3 O2(g) → Ir(s) + cyclo[C(CHCH3)CHCHCHCH](g) + C6H6(g) + 19 H2O(g)", "doubt": "For its gases to leave at 275 °C, the model's crowding has to weaken their binding: cyclo[C(CHCH3)CHCHCHCH]'s by at least 1.7 eV. On a real face they may stay, or react in another way.", "route": "One closed route along that cycle's net flows, for one unit of Ir. Others run beside it, so its net reaction needn't be the balance. On balance this route takes up no H2.", "net": {"reaction": "Ir(EtCp)(chd)(g) + 3/4 O2(g) → Ir(s) + cyclo[C(CHCH3)CHCHCHCH](g) + C6H6(g) + 3/2 H2O(g)", "electronic energy, and free energy at 200, 300 and 400 °C with each gas at 1 bar, in eV": {"rev-vdW-DF2": [-3.19, -4.69, -4.99, -5.28], "r²SCAN+rVV10": [-3.01, -4.51, -4.81, -5.1], "optB88-vdW": [-3.28, -4.78, -5.08, -5.37], "RPBE": [-3.38, -4.89, -5.18, -5.47]}, "agreement": "The functionals agree on the sign at 300 °C, where they differ by up to 0.37 eV, or 7% of its mean size.", "by_other_methods": {"about": "Enthalpy at 298 K, partly from measurement. The gases and the solid's free atoms are in each method, in Gaussians, with rev-vdW-DF2's vibrations. The atoms condense by their elements' measured enthalpies of sublimation (CRC Handbook, 2000), and a compound forms from its elements in rev-vdW-DF2. It has no spin–orbit coupling, whose lowering of a heavy atom would put deposition further downhill. No rate or simulation uses it. Against the tabulated enthalpies of 12 reductions of gaseous halides and oxides by H₂, the mean absolute error was 0.46 eV (20% of the mean size) in ωB97M-V, 0.55 (23%) in ωB97M(2) and 0.35 (15%) in CCSD(T). So ωB97M-V missed our pass mark (0.5 eV and 15%). On the 26 reactions by which the slabs' methods were checked, the mean absolute error was 0.72 eV (21% of the mean size) in ωB97M-V, 0.85 (25%) in ωB97M(2) and 0.32 (9.4%) in CCSD(T). On the 3 that burn ligands, the mean absolute error was 1.68 eV (2.7% of the mean size) in ωB97M-V, 1.68 (2.7%) in ωB97M(2) and 0.32 (2.1%) in CCSD(T) (on the 1 that gave a value). No scored case had Rh or Ir.", "enthalpy_at_25_°C_eV": {"CCSD(T)": -2.82, "ωB97M-V": -2.96, "ωB97M(2)": -2.09}}}, "doses": [{"dose": "Ir(EtCp)(chd)", "sum": "Ir(EtCp)(chd)(g) → Ir(s) + cyclo[C(CHCH3)CHCHCHCH](g) + C6H6(g) + 3/2 H2(g)", "steps": [{"step": "Ir(EtCp)(chd)(g) → Ir(EtCp)(chd)*", "rev-vdW-DF2": [-4.97, 0.0, 3.6, 3.6, 3.5], "r²SCAN+rVV10": [-5.69, 0.0, 3.6, 3.6, 3.5], "optB88-vdW": [-4.84, 0.0, 3.6, 3.6, 3.5], "RPBE": [-1.91, 0.0, 3.6, 3.6, 3.5]}, {"step": "Ir(EtCp)(chd)* → Ir(cyclo[C(CHCH3)CHCHCHCH])(chd)* + H*", "rev-vdW-DF2": [-1.33, 0.31, 9.4, 9.9, 10.2], "r²SCAN+rVV10": [-1.54, 0.26, 9.9, 10.3, 10.6], "optB88-vdW": [-1.3, 0.37, 8.7, 9.3, 9.8], "RPBE": [-1.12, 0.4, 8.4, 9.1, 9.5], "bonds_at_the_saddle": "C–H 1.16 Å", "log10_prefactor": 12.6}, {"step": "Ir(cyclo[C(CHCH3)CHCHCHCH])(chd)* → Ir(chd)* + cyclo[C(CHCH3)CHCHCHCH]*", "note": "Its lowest proposed path only rose, with no saddle, so the barrier is a lower bound for that path.", "rev-vdW-DF2": [-0.59, 0.33, 10.5, 11.0, 11.3], "r²SCAN+rVV10": [-0.62, 0.41, 9.6, 10.2, 10.7], "optB88-vdW": [-0.57, 0.37, 10.1, 10.6, 11.0], "RPBE": [-0.69, 0.31, 10.7, 11.1, 11.4], "log10_prefactor": 13.9}, {"step": "Ir(chd)* → Ir(cyclo[CH2CHCHCHCHCH])* + H*", "rev-vdW-DF2": [-0.58, 0.36, 10.0, 10.5, 10.9], "r²SCAN+rVV10": [-0.7, 0.31, 10.6, 11.0, 11.3], "optB88-vdW": [-0.5, 0.45, 9.0, 9.7, 10.2], "RPBE": [-0.48, 0.44, 9.2, 9.8, 10.3], "bonds_at_the_saddle": "C–H 1.39 Å", "log10_prefactor": 13.7}, {"step": "Ir(cyclo[CH2CHCHCHCHCH])* → Ir* + cyclo[CH2CHCHCHCHCH]*", "rev-vdW-DF2": [-0.04, 0.89, 3.9, 5.4, 6.6], "r²SCAN+rVV10": [-0.05, 0.91, 3.7, 5.3, 6.5], "optB88-vdW": [-0.02, 0.94, 3.4, 5.1, 6.3], "RPBE": [0.01, 1.07, 2.0, 3.9, 5.3], "bonds_at_the_saddle": "Ir–C 2.53 Å", "log10_prefactor": 13.3}, {"step": "cyclo[C(CHCH3)CHCHCHCH]* → cyclo[C(CHCH3)CHCHCHCH](g)", "rev-vdW-DF2": [3.97, 3.97, -22.5, -15.2, -10.1], "r²SCAN+rVV10": [4.53, 4.53, -28.4, -20.1, -14.3], "optB88-vdW": [3.8, 3.8, -20.6, -13.6, -8.8], "RPBE": [2.12, 2.12, -2.8, 1.1, 3.8], "log10_prefactor": 19.7}, {"step": "cyclo[CH2CHCHCHCHCH]* → C6H6* + H*", "rev-vdW-DF2": [-0.47, 0.67, 8.0, 9.0, 9.8], "r²SCAN+rVV10": [-0.59, 0.69, 7.8, 8.9, 9.7], "optB88-vdW": [-0.4, 0.69, 7.9, 8.9, 9.7], "RPBE": [-0.36, 0.7, 7.7, 8.8, 9.6], "bonds_at_the_saddle": "C–H 1.59 Å", "log10_prefactor": 15.0}, {"step": "C6H6* → C6H6(g)", "rev-vdW-DF2": [2.67, 2.67, -10.5, -5.6, -2.2], "r²SCAN+rVV10": [3.14, 3.14, -15.4, -9.7, -5.7], "optB88-vdW": [2.47, 2.47, -8.3, -3.8, -0.7], "RPBE": [1.11, 1.11, 6.1, 8.1, 9.5], "log10_prefactor": 17.9}, {"step": "2 H* → H2*, with no saddle by assumption", "times": "3/2", "note": "Many starts of H2* fell apart as they relaxed on the learned potential PET-MAD, so the simulation lets it split and rejoin with no saddle, beside any path that has one. DFT didn't test that.", "reaction_energy_eV": {"rev-vdW-DF2": 1.48, "r²SCAN+rVV10": 1.76, "optB88-vdW": 1.35, "RPBE": 1.31}}, {"step": "H2* → H2(g)", "times": "3/2", "rev-vdW-DF2": [0.06, 0.06, 11.6, 11.6, 11.5], "r²SCAN+rVV10": [0.07, 0.07, 11.5, 11.5, 11.4], "optB88-vdW": [0.07, 0.07, 11.4, 11.4, 11.4], "RPBE": [-0.02, 0.0, 12.4, 12.2, 12.1], "log10_prefactor": 12.1}, {"step": "Ir* → Ir(s)", "reaction_energy_eV": {"rev-vdW-DF2": -0.52, "r²SCAN+rVV10": -0.51, "optB88-vdW": -0.49, "RPBE": -0.47}}]}, {"dose": "O2", "sum": "1/2 Ir(s) + 3/4 O2(g) → 1/2 IrO3*", "steps": [{"step": "O2(g) → O2*", "times": "3/4", "rev-vdW-DF2": [-2.56, 0.0, 5.2, 5.1, 5.1], "r²SCAN+rVV10": [-2.52, 0.0, 5.2, 5.1, 5.1], "optB88-vdW": [-2.58, 0.0, 5.2, 5.1, 5.1], "RPBE": [-1.97, 0.0, 5.2, 5.1, 5.1]}, {"step": "O2* → 2 O*", "times": "3/4", "rev-vdW-DF2": [-2.69, 0.01, 13.0, 13.0, 13.0], "r²SCAN+rVV10": [-2.9, 0.04, 12.7, 12.8, 12.8], "optB88-vdW": [-2.71, 0.0, 13.0, 13.1, 13.1], "RPBE": [-2.59, 0.0, 13.0, 13.1, 13.1], "bonds_at_the_saddle": "O–O 1.54 Å", "log10_prefactor": 13.1}, {"step": "Ir(s) + O* → IrO*, as at a kink, with no saddle by assumption", "times": "1/2", "reaction_energy_eV": {"rev-vdW-DF2": 0.42, "r²SCAN+rVV10": 0.43, "optB88-vdW": 0.41, "RPBE": 0.21}}, {"step": "IrO* + O* → IrO2*", "times": "1/2", "rev-vdW-DF2": [0.89, 1.26, -0.7, 1.7, 3.3], "r²SCAN+rVV10": [0.86, 1.35, -1.7, 0.8, 2.6], "optB88-vdW": [0.9, 1.25, -0.6, 1.7, 3.3], "RPBE": [1.19, 1.31, -1.2, 1.2, 2.9], "bonds_at_the_saddle": "Ir–O 2.44 Å", "log10_prefactor": 12.7}, {"step": "IrO2* + O* → IrO3*", "times": "1/2", "rev-vdW-DF2": [1.4, 1.76, -5.0, -1.8, 0.5], "r²SCAN+rVV10": [1.52, 1.95, -7.1, -3.5, -0.9], "optB88-vdW": [1.39, 1.74, -4.8, -1.6, 0.7], "RPBE": [1.37, 1.66, -4.0, -0.9, 1.2], "bonds_at_the_saddle": "Ir–O 2.78 Å", "log10_prefactor": 13.7}]}, {"dose": "H2", "sum": "1/2 IrO3* + 3/2 H2(g) → 1/2 Ir(s) + 3/2 H2O(g)", "steps": [{"step": "IrO3* → IrO2* + O*", "times": "1/2", "rev-vdW-DF2": [-1.4, 0.36, 9.1, 9.7, 10.2], "r²SCAN+rVV10": [-1.52, 0.43, 8.3, 9.1, 9.7], "optB88-vdW": [-1.39, 0.35, 9.1, 9.8, 10.3], "RPBE": [-1.37, 0.29, 9.8, 10.3, 10.7], "bonds_at_the_saddle": "Ir–O 2.78 Å", "log10_prefactor": 12.9}, {"step": "IrO2* → IrO* + O*", "times": "1/2", "rev-vdW-DF2": [-0.89, 0.36, 9.4, 10.1, 10.6], "r²SCAN+rVV10": [-0.86, 0.49, 8.0, 9.0, 9.6], "optB88-vdW": [-0.9, 0.35, 9.5, 10.2, 10.6], "RPBE": [-1.19, 0.12, 12.0, 12.2, 12.4], "bonds_at_the_saddle": "Ir–O 2.44 Å", "log10_prefactor": 13.3}, {"step": "H2(g) → H2*", "times": "3/2", "rev-vdW-DF2": [-0.06, 0.0, 5.8, 5.7, 5.7], "r²SCAN+rVV10": [-0.07, 0.0, 5.8, 5.7, 5.7], "optB88-vdW": [-0.07, 0.0, 5.8, 5.7, 5.7], "RPBE": [0.02, 0.02, 5.8, 5.7, 5.7]}, {"step": "H2* → 2 H*, with no saddle by assumption", "times": "3/2", "note": "Many starts of H2* fell apart as they relaxed on the learned potential PET-MAD, so the simulation lets it split and rejoin with no saddle, beside any path that has one. DFT didn't test that.", "reaction_energy_eV": {"rev-vdW-DF2": -1.48, "r²SCAN+rVV10": -1.76, "optB88-vdW": -1.35, "RPBE": -1.31}}, {"step": "IrO* → Ir(s) + O*, as at a kink, with no saddle by assumption", "times": "1/2", "reaction_energy_eV": {"rev-vdW-DF2": -0.42, "r²SCAN+rVV10": -0.43, "optB88-vdW": -0.41, "RPBE": -0.21}}, {"step": "H* + O* → OH*", "times": "3", "rev-vdW-DF2": [0.29, 1.23, 0.3, 2.6, 4.1], "r²SCAN+rVV10": [0.32, 1.3, -0.4, 2.0, 3.6], "optB88-vdW": [0.26, 1.27, 0.0, 2.3, 3.9], "RPBE": [0.27, 1.34, -0.8, 1.7, 3.4], "bonds_at_the_saddle": "O–H 1.39 Å", "log10_prefactor": 13.4}, {"step": "2 OH* → H2O* + O*", "times": "3/2", "rev-vdW-DF2": [0.44, 0.77, 5.8, 7.1, 7.9], "r²SCAN+rVV10": [0.52, 0.92, 4.2, 5.7, 6.8], "optB88-vdW": [0.45, 0.79, 5.6, 6.9, 7.8], "RPBE": [0.38, 0.66, 7.0, 8.0, 8.7], "bonds_at_the_saddle": "O–H 1.16 Å, H–O 1.27 Å", "log10_prefactor": 13.8}, {"step": "H2O* → H2O(g)", "times": "3/2", "rev-vdW-DF2": [0.72, 0.72, 7.8, 9.0, 9.7], "r²SCAN+rVV10": [0.9, 0.9, 5.9, 7.4, 8.4], "optB88-vdW": [0.71, 0.71, 8.0, 9.1, 9.8], "RPBE": [0.29, 0.29, 12.4, 12.8, 13.0], "log10_prefactor": 15.3}]}]}, "competing_reactions": {"fastest_steps_of_each_reactant_and_ligand": {"Ir(EtCp)(chd)*": [{"step": "Ir(EtCp)(chd)* → Ir(chd)* + (EtCp)*", "rev-vdW-DF2": [-1.4, 0.11, 11.9, 12.1, 12.3], "r²SCAN+rVV10": [-1.47, 0.11, 11.9, 12.1, 12.3], "optB88-vdW": [-1.41, 0.11, 12.0, 12.1, 12.3], "RPBE": [-1.57, 0.08, 12.2, 12.3, 12.4], "bonds_at_the_saddle": "Ir–C 2.69 Å", "log10_prefactor": 13.1}, {"step": "Ir(EtCp)(chd)* → Ir(cyclo[CH2CHCHCHCHCH])(EtCp)* + H*", "note": "Its top is the highest of several saddles.", "rev-vdW-DF2": [-1.3, 0.13, 11.3, 11.5, 11.7], "r²SCAN+rVV10": [-1.5, 0.15, 11.1, 11.4, 11.6], "optB88-vdW": [-1.22, 0.11, 11.5, 11.8, 11.9], "RPBE": [-1.23, 0.12, 11.5, 11.7, 11.8], "bonds_at_the_saddle": "C–H 1.14 Å", "log10_prefactor": 12.7}, {"step": "Ir(EtCp)(chd)* → Ir(cyclo[C(CHCH3)CHCHCHCH])(chd)* + H*", "values": "as above"}, {"step": "Ir(EtCp)(chd)* → Ir(EtCp)(chd)(g)", "rev-vdW-DF2": [4.97, 4.97, -33.9, -24.6, -18.1], "r²SCAN+rVV10": [5.69, 5.69, -41.5, -30.9, -23.4], "optB88-vdW": [4.84, 4.84, -32.5, -23.4, -17.1], "RPBE": [1.91, 1.91, -1.3, 2.3, 4.8], "log10_prefactor": 19.1}], "O2*": [{"step": "O2* → 2 O*", "values": "as above"}, {"step": "O2* → O2(g)", "rev-vdW-DF2": [2.56, 2.56, -10.3, -5.6, -2.4], "r²SCAN+rVV10": [2.52, 2.52, -9.8, -5.3, -2.1], "optB88-vdW": [2.58, 2.58, -10.4, -5.7, -2.5], "RPBE": [1.97, 1.97, -4.0, -0.4, 2.0], "log10_prefactor": 16.9}], "H2*": [{"step": "H2* → H2(g)", "values": "as above"}, {"step": "H2* → 2 H*", "rev-vdW-DF2": [-1.48, 0.1, 10.3, 10.5, 10.6], "r²SCAN+rVV10": [-1.76, 0.04, 11.0, 11.0, 11.1], "optB88-vdW": [-1.35, 0.12, 10.1, 10.3, 10.5], "RPBE": [-1.31, 0.23, 9.0, 9.4, 9.6], "bonds_at_the_saddle": "H–H 0.77 Å", "log10_prefactor": 11.4}], "(EtCp)*": [{"step": "(EtCp)* → cyclo[C(CHCH3)CHCHCHCH]* + H*", "rev-vdW-DF2": [-0.53, 0.4, 9.7, 10.3, 10.7], "r²SCAN+rVV10": [-0.69, 0.42, 9.6, 10.1, 10.5], "optB88-vdW": [-0.46, 0.37, 10.1, 10.6, 10.9], "RPBE": [-0.24, 0.46, 9.1, 9.8, 10.2], "bonds_at_the_saddle": "C–H 1.72 Å", "log10_prefactor": 13.8}, {"step": "(EtCp)* + O* → cyclo[C(CHCH3)CHCHCHCH]* + OH*", "rev-vdW-DF2": [-0.24, 1.64, -3.1, -0.3, 1.7], "r²SCAN+rVV10": [-0.37, 1.75, -4.3, -1.3, 0.8], "optB88-vdW": [-0.19, 1.64, -3.1, -0.3, 1.6], "RPBE": [0.04, 1.81, -4.9, -1.8, 0.3], "bonds_at_the_saddle": "C–H 1.40 Å, H–O 1.22 Å", "log10_prefactor": 14.1}], "chd*": [{"step": "chd* → cyclo[CH2CHCHCHCHCH]* + H*", "rev-vdW-DF2": [-0.51, 0.52, 8.4, 9.2, 9.7], "r²SCAN+rVV10": [-0.62, 0.47, 8.9, 9.6, 10.1], "optB88-vdW": [-0.42, 0.62, 7.4, 8.3, 9.0], "RPBE": [-0.27, 0.72, 6.3, 7.4, 8.2], "bonds_at_the_saddle": "C–H 1.39 Å", "log10_prefactor": 13.8}, {"step": "chd* → chd(g)", "rev-vdW-DF2": [3.42, 3.42, -17.6, -11.4, -7.0], "r²SCAN+rVV10": [3.89, 3.89, -22.6, -15.5, -10.5], "optB88-vdW": [3.31, 3.31, -16.4, -10.4, -6.2], "RPBE": [2.04, 2.04, -2.9, 0.7, 3.3], "log10_prefactor": 18.7}]}, "the_precursor_alone": {"about": "One dose and purge of the precursor on the clean face at 400 °C, in rev-vdW-DF2's simulation.", "gases_given_off_less_taken_up_per_nm2": {"H2(g)": 14, "Ir(EtCp)(chd)(g)": -4.4, "C6H6(g)": 3.4, "cyclo[C(CHCH3)CHCHCHCH](g)": 2.5}, "left_on_each_nm2": {"CCHCHC(C)CC*": 1.9, "CCHCHCC*": 0.98, "CHCHC*": 0.3}, "doubt": "For its gases to leave at 400 °C, the model's crowding has to weaken their binding: cyclo[C(CHCH3)CHCHCHCH]'s by at least 1.2 eV. On a real face they may stay, or react in another way.", "one_of_its_routes": "Ir(EtCp)(chd)(g) → Ir(s) + cyclo[C(CHCH3)CHCHCHCH](g) + C6H6(g) + 3/2 H2(g)", "steps": [{"step": "Ir(EtCp)(chd)(g) → Ir(EtCp)(chd)*", "values": "as above"}, {"step": "Ir(EtCp)(chd)* → Ir(chd)* + (EtCp)*", "values": "as above"}, {"step": "Ir(chd)* → Ir(cyclo[CH2CHCHCHCHCH])* + H*", "values": "as above"}, {"step": "(EtCp)* → cyclo[C(CHCH3)CHCHCHCH]* + H*", "values": "as above"}, {"step": "Ir(cyclo[CH2CHCHCHCHCH])* → Ir* + cyclo[CH2CHCHCHCHCH]*", "values": "as above"}, {"step": "cyclo[C(CHCH3)CHCHCHCH]* → cyclo[C(CHCH3)CHCHCHCH](g)", "values": "as above"}, {"step": "cyclo[CH2CHCHCHCHCH]* → C6H6* + H*", "values": "as above"}, {"step": "C6H6* → C6H6(g)", "values": "as above"}, {"step": "2 H* → H2*, with no saddle by assumption", "times": "3/2", "values": "as above"}, {"step": "H2* → H2(g)", "times": "3/2", "values": "as above"}, {"step": "Ir* → Ir(s)", "values": "as above"}]}, "by_thermodynamics": {"about": "Each reactant's most favourable overall reaction by itself or with the film, whatever its rate, among the calculated solids and this network's gases, by rev-vdW-DF2's free energy at 300 °C.", "Ir(EtCp)(chd)": {"reaction": "Ir(EtCp)(chd)(g) → Ir(s) + 35/4 C(s) + 17/4 CH4(g)", "electronic energy, and free energy at 200, 300 and 400 °C with each gas at 1 bar, in eV": {"rev-vdW-DF2": [-5.58, -7.75, -8.15, -8.54], "r²SCAN+rVV10": [-5.75, -7.93, -8.33, -8.71], "optB88-vdW": [-5.77, -7.94, -8.34, -8.73], "RPBE": [-4.66, -6.84, -7.24, -7.62]}, "agreement": "The functionals agree on the sign at 300 °C, where they differ by up to 1.10 eV, or 14% of its mean size."}, "O2": {"reaction": "Ir(s) + O2(g) → IrO2(s)", "electronic energy, and free energy at 200, 300 and 400 °C with each gas at 1 bar, in eV": {"rev-vdW-DF2": [-2.81, -1.81, -1.61, -1.41], "r²SCAN+rVV10": [-2.98, -1.98, -1.78, -1.58], "optB88-vdW": [-3.06, -2.06, -1.87, -1.67], "RPBE": [-1.8, -0.8, -0.61, -0.41]}, "agreement": "The functionals agree on the sign at 300 °C, where they differ by up to 1.26 eV, or 86% of its mean size."}, "H2": "none"}, "decomposition_in_the_gas": {"method": "Single points in Gaussian bases in our DFT code, on PBE0-D3(BJ) structures, for the single steps that a search with the learned potential OrbMol-v2 found likeliest. Saddles have transition-state theory's rates, and bonds that break without one a ceiling, from rejoining at every collision. The rates are for 10 Pa of the vapour in 100 Pa of N2, and are forward ones alone, so less is lost where the products rejoin. Surfaces, chains and routes of several steps aren't counted, and can be far faster. Against 5 measured rates of silanes' and aluminium alkyls' eliminations at high pressure, the rates were off by a mean factor of 18.1 in ωB97M-V, 19.8 in PBE0-D3(BJ) and 86.0 in r²SCAN-D4. As free-energy barriers, in ωB97M-V, 8 differences between them of over 0.2 eV (0.68 on average) were 29% off, and 100% had the right sign. So ωB97M-V missed our pass mark (tenfold, with differences under 50% off and 85% right in sign). No transition metal's rate was checked, nor the slowing at low pressure. These rates aren't in the simulation.", "Ir(EtCp)(chd)": {"fastest_at_400_°C": "Ir(EtCp)(chd) → Ir(cyclo[C(CH2)CHCHCHCH])(chd) + CH3", "doubts": ["A cyclic diene can pass its hydrogens to the metal and on to another ligand, or lose them as H2, in several steps, which the total lacks."], "log10 of a ceiling on the calculated channels' forward rate per second at 200, 300 and 400 °C": {"ωB97M-V": [-18.8, -12.1, -7.4], "PBE0-D3(BJ)": [-17.1, -10.7, -6.2], "r²SCAN-D4": [-13.6, -7.8, -3.8], "ωB97M(2)": [-19.1, -12.3, -7.6], "CCSD(T)": [-18.1, -11.6, -7.0]}}, "O2": {"fastest_at_400_°C": "O2 → 2 O", "log10 of a ceiling on the calculated channels' forward rate per second at 200, 300 and 400 °C": {"ωB97M-V": [-48.3, -38.7, -32.0], "PBE0-D3(BJ)": [-49.1, -39.4, -32.5], "r²SCAN-D4": [-51.4, -41.2, -34.1], "ωB97M(2)": [-47.9, -38.4, -31.7], "CCSD(T)": [-45.8, -36.6, -30.2]}}, "H2": {"fastest_at_400_°C": "H2 → 2 H", "log10 of a ceiling on the calculated channels' forward rate per second at 200, 300 and 400 °C": {"ωB97M-V": [-39.8, -31.6, -25.8], "PBE0-D3(BJ)": [-38.0, -30.1, -24.5], "r²SCAN-D4": [-39.4, -31.3, -25.6], "ωB97M(2)": [-39.8, -31.6, -25.8], "CCSD(T)": [-40.2, -31.9, -26.1]}}}}, "simulated_growth": {"about": "Simulated every 25 °C. Growth is the metal's atoms a nm² in the last cycle, and counts from 0.15. It's unlimited, as in chemical vapour deposition, if it's over 30 or if a dose of the precursor by itself still deposits over a quarter as much after 200 to 1,900 s of it, on the shared steps, which lack any traps or routes that this cycle's add. That deposit may then still be changing, by tenfold or more. What one reactant deposits otherwise is named at about that share, and etching is a net loss of the metal. Such rates assume an endless supply of gas. Self-limited growth needn't be saturated, since the cycle may clear the residues that stop a reactant by itself. A window is where growth is self-limited, the metal's share of the deposit is within 9 at.% of the film's, the precursor doesn't go on depositing with its residues, and no foreign solid is named. One is named only if it's favoured at the end of every dose (in unlimited growth, of the precursor's), among the elements and the incomplete set of compounds, nearly all binary, that were calculated. The face also has to hold over one atom a nm² of each of its foreign elements, even if only in whole ligands, so a solid may be favoured within a window too. Of several, the one that gains most for each of its atoms is named, though another may be more stable. Where the cycles swing, and no solid passes that test in all of them, one that passes it in over half of them is named. Wherever growth passed those tests as self-limited, up to five cycles were also run with the precursor's dose 100 times as long, and likewise with that of any co-reactant with Al or Zn. The precursor's part of a deposit is its metal, and that co-reactant's is all the rest. Unless that part was then under 4.5 atoms a nm², or under 7.5 times the usual growth, whole runs followed with the dose 10 and 100 times as long, and one that swings gives its mean. A rise from one length to the next is steep if each usual dose's length adds over 0.15 atoms a nm², and over a quarter of the usual growth. Growth doesn't count as self-limited where that part passes 45 atoms a nm² (80 for the precursor on a metal, with a co-reactant of Si or B, or with one of Al or Zn where the precursor alone deposits under 0.15) with or after a steep rise, even if it then levels off. Where the hundredfold dose gave under 45, but over 13.5 and over 22.5 times the usual growth, a dose 1,000 times as long was run too, which counts only if its own rise is steep. All those runs start from the clean face, which a longer dose can poison sooner, so a rise can be missed. The amounts are given up to 400 °C, and not for the further runs. All four functionals put every checked deposition from a halide, a carbonyl or RuO4 too far uphill, by about half of its enthalpy's mean size, so a lack of growth, or etching, may be false even where they agree.", "doubt": "At 575 °C in r²SCAN+rVV10; 150 °C in optB88-vdW the deposit rises in step with the precursor's dose, though the precursor alone deposits almost nothing. That run has only the shared steps, and may crowd the precursor's own O, N or Si differently, so either result may be false. In the model all sites are alike, and each fragment and top has the best place that was found, so on this face every site can act as the step's edge, and the terraces have no paths of their own. As the precursor lands, a ligand already lets go of much of its hold on the metal, so its binding includes that, and its first barriers aren't those of the whole molecule. Whether a search finds such a form is partly chance, and can make similar precursors' binding differ by over 2 eV. The precursor's carbon has no sink in the model's main runs, so any that stays shuts the face, and limits the growth by assumption. A lack of deposition by the precursor alone, or a window's upper end, is therefore no sign that it's stable. In the other limit, if its carbon can also become graphite with no barrier, which may be too easy, the precursor alone first goes on depositing at 50 °C in rev-vdW-DF2. Only bare C atoms and chains become graphite, so any other fragments can jam the face, and delay that by over 100 K. IrO2 or IrO3 leaves as fast as its vapour pressure in the model allows at 325 to 650 °C in rev-vdW-DF2; 500 to 650 °C in r²SCAN+rVV10; 325 to 650 °C in optB88-vdW. That rate is an upper bound, and the pressure can be several powers of ten off, so any etching, onset or end of growth there is unsure. Growth counts as self-limited at 75 and 175 to 375 °C in rev-vdW-DF2; 175 to 400 °C in optB88-vdW, though it's unlimited at a lower temperature. Only thresholds tell the two apart, so it may still rise in step with the dose. Up to 400 °C the film is etched as IrO3 in only some functionals (400 °C in rev-vdW-DF2; 225 to 400 °C in RPBE), so that may be their error. At 225 °C that gas's vapour pressure is about 1e-9 Pa in rev-vdW-DF2, 1e-16 Pa in r²SCAN+rVV10, 1e-10 Pa in optB88-vdW and 1e5 Pa in RPBE.", "rev-vdW-DF2": {"outcomes": {"50 °C": "unlimited growth, with solid C favoured", "75 °C": "self-limited growth, with solid C favoured", "100 to 150 °C": "no growth of Ir", "175 to 375 °C": "self-limited growth", "400 to 650 °C": "etching"}, "°C": [100, 150, 200, 250, 300, 350, 400], "Ir in a cycle": [0.1, 0.15, 0.44, 0.86, 1.2], "Ir from the precursor alone, with no sink for its carbon": [0, 0, 0, 0.0081, 0.013, 0.024, 0.093], "Ir from the precursor alone, if its residues can form solids, and its carbon graphite, with no barrier": [0, 0, 0, 0.0081, 0.027, 0.17], "atoms a nm² in a cycle with longer doses of Ir(EtCp)(chd)": {"75 °C, where a longer dose's amounts are still changing": {"times as long": [1, 100], "Ir": [2.0, 12, 8.3]}, "350 °C": {"times as long": [1, 100], "Ir": [1.2, 4.3, 8.1]}}, "still_changing_in_the_last_cycle": "100 °C", "earlier_cycles_that_did_grow_where_the_last_doesn't,_if_ten_or_more": {"100 °C": 77}, "C left in broken ligands by its first dose": [15, 19, 19, 19, 19, 19, 19]}, "r²SCAN+rVV10": {"outcomes": {"50 to 75 °C": "self-limited growth", "100 to 350 °C": "no growth of Ir", "375 to 550 °C": "self-limited growth", "575 °C": "growth; the deposit rises steeply with a longer dose of Ir(EtCp)(chd), to several layers", "600 to 650 °C": "etching"}, "°C": [100, 150, 200, 250, 300, 350, 400], "Ir in a cycle": [0.039, 0.018, 0.027, 0.043, 0.065, 0.14, 0.29], "Ir from the precursor alone, with no sink for its carbon": [0, 0, 0, 0, 0, 0, 0.018], "Ir from the precursor alone, if its residues can form solids, and its carbon graphite, with no barrier": [0, 0, 0, 0, 0, 0.014, 0.093], "atoms a nm² in a cycle with longer doses of Ir(EtCp)(chd)": {"50 °C": {"times as long": [1, 100, 1000], "Ir": [0.6, 3.9, 43, 140]}}, "C left in broken ligands by its first dose": [19, 19, 19, 19, 19, 19, 19]}, "optB88-vdW": {"outcomes": {"50 to 125 °C": "unlimited growth, with solid C favoured", "150 °C": "growth; the deposit rises steeply with a longer dose of Ir(EtCp)(chd), to several layers", "175 °C": "self-limited growth, with solid C favoured", "200 to 400 °C": "self-limited growth", "425 to 450 °C": "growth; the deposit rises steeply with a longer dose of Ir(EtCp)(chd), to several layers", "500 to 650 °C": "etching"}, "°C": [100, 150, 200, 250, 300, 350, 400], "Ir in a cycle": [240, 3.5], "Ir from the precursor alone, with no sink for its carbon": [25, 0.039, 0.028, 0.036, 0.054, 0.18], "Ir from the precursor alone, if its residues can form solids, and its carbon graphite, with no barrier": [26, 0.021, 0.028, 0.036, 0.05, 0.17], "atoms a nm² in a cycle with longer doses of Ir(EtCp)(chd)": {"150 °C": {"times as long": [1, 100], "Ir": [3.5, 38, 380]}}, "still_changing_in_the_last_cycle": "100 °C", "C left in broken ligands by its first dose": [14, 14, 14, 19, 19, 19, 19]}, "RPBE": {"°C": [100, 150, 200, 250, 300, 350, 400], "Ir in a cycle": [2.3, 2.1, 4.3, -400, -4600, -12000, -23000], "Ir from the precursor alone, with no sink for its carbon": [12, 9.9, 5.5, 2.5, 0.55], "Ir from the precursor alone, if its residues can form solids, and its carbon graphite, with no barrier": [12, 9.9, 5.6, 4.8, 35], "atoms a nm² in a cycle with longer doses of Ir(EtCp)(chd)": {"100 °C": {"times as long": [1, 100], "Ir": [2.3, 7.5, 54]}, "125 °C, where a longer dose's amounts are still changing": {"times as long": [1, 100], "Ir": [4.2, 24, 35]}}, "still_changing_in_the_last_cycle": "125 °C", "earlier_cycles_that_did_grow_where_the_last_doesn't,_if_ten_or_more": {"50 °C": 30}, "C left in broken ligands by its first dose": [11, 12], "at_50_°C_where_the_cycles_give_no_growth": {"left_on_each_nm2": {"O2*": 9.1, "H*": 5.5, "Ir(cyclo[C(CHCH3)CHCHCHCH])*": 2.1}, "most_limiting_step": "Ir(EtCp)* + O* → IrO(EtCp)*, in the dose and purge of H2. Its barrier on the bare face is 1.41 eV. Made ten times faster both ways, it raises the growth a few cycles later from 0.057 to 0.24, the most of 14 tried that pile up no residue. Over the last 20 of 200 more cycles the mean growth is 0.67 with that haste, and 0.057 without."}}, "rev-vdW-DF2, if every adsorbate crowds every other": {"50 to 75 °C": "no growth of Ir, with solid IrO2 favoured", "100 to 200 °C": "unlimited growth, with solid C favoured", "225 to 350 °C": "self-limited growth", "375 to 425 °C": "unlimited growth, with solid C favoured", "450 to 650 °C": "etching"}}, "one_simulated_cycle": {"about": "Cycle 100 of rev-vdW-DF2's simulation at 275 °C, on each nm². Only the largest amounts are given.", "doses": [{"dose": "Ir(EtCp)(chd)", "gases_given_off_less_taken_up": {"H2(g)": 1.0, "Ir(EtCp)(chd)(g)": -0.64, "C6H6(g)": 0.64, "cyclo[C(CHCH3)CHCHCHCH](g)": 0.62}, "left_after_its_purge": {"CCHCHC(C)CC*": 2.8, "H*": 0.12}}, {"dose": "O2", "gases_given_off_less_taken_up": {"O2(g)": -5.9, "H2O(g)": 0.063}, "left_after_its_purge": {"IrO3*": 3.0, "CCHCHC(C)CC*": 2.8, "O*": 1.4, "IrO2*": 0.67}}, {"dose": "H2", "gases_given_off_less_taken_up": {"H2(g)": -12, "H2O(g)": 12, "cyclo[C(CHCH3)CHCHCHCH](g)": 0.018}, "left_after_its_purge": {"CCHCHC(C)CC*": 2.7, "H*": 0.15}}]}, "simulated_window_up_to_400_°C": {"rev-vdW-DF2": "175 to 375 °C", "r²SCAN+rVV10": "50 to 75 and 375 to 400 °C", "optB88-vdW": "200 to 400 °C", "RPBE": "75 to 125 °C", "agreement": "All have one, but no temperature is in all of them.", "rev-vdW-DF2, if every adsorbate crowds every other": "225 to 350 °C", "what the precursor's own deposition leaves of each window if its carbon can also become graphite with no barrier": {"rev-vdW-DF2": "175 to 350 °C", "r²SCAN+rVV10": "50 to 75 and 375 to 400 °C", "optB88-vdW": "200 to 400 °C", "RPBE": "75 to 125 °C"}, "caveat": "Within rev-vdW-DF2's window, a long dose of the precursor by itself favours solid C. It might go on decomposing on that solid, which the model can't show, so a real window may end far lower.", "solids_within_a_cycle": "At 275 °C rev-vdW-DF2 favours solid C after Ir(EtCp)(chd), by 0.83 eV an atom; and IrO2 after O2, by 0.44 eV an atom. The model keeps such atoms on top, for another dose to remove, so a real film may be less pure, or that solid.", "self-limited growth, without the window's other conditions": {"rev-vdW-DF2": "75 and 175 to 375 °C", "r²SCAN+rVV10": "50 to 75 and 375 to 400 °C", "optB88-vdW": "175 to 400 °C", "RPBE": "75 to 125 °C"}}}